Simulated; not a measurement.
{"formula": "MoTe2", "space_group": "P-6m2", "property": "refractive index and optical absorption", "method": {"name": "r²SCAN+rVV10 by independent particles, moved to HSE06's gap, without excitons, local fields, phonons or spin–orbit coupling", "program": "dft", "known_error": "In our tests on 54 crystals with direct gaps over 1.2 eV, it missed the refractive index measured below the gap by 3% on average, while Abbe numbers were about a quarter too high, and absorption near the edge was often only half the measured."}, "notes": ["Local fields would lower the index and the absorption most for light polarised perpendicular to its layers. In our tests on four layered semiconductors, that index less the one within the layers was 0.2 to 0.6 too high, so a large birefringence may be half the real one, and a small one many times too small or of the wrong sign. If p, d or f levels of Te form a band edge, spin–orbit coupling mixes them, which can shrink the spread between polarisations.", "The onsets share the error of HSE06's gap. In our tests on 150 semiconductors to which it gave 1 to 4 eV, HSE06 missed the measured gap by 0.3 eV on average, and was up to about 1 eV too narrow in ionic ones.", "The remaining notes are on the crystal's structure and ground state.", "Without spin–orbit coupling, a narrow gap in r²SCAN+rVV10 of a compound of Sb, Te, Hg or Tl can be too wide as well as too narrow.", "With spin–orbit coupling a gap in r²SCAN+rVV10 is usually too narrow, so it needn't be nearer the real one than the gap without."], "caution": "Some of these results are doubtful; see the notes after them.", "structure": {"cell": {"a": 3.537, "c": 7.83}, "sites": [["Mo", "1a", 0, 0, 0], ["Te", "2h", "1/3", "2/3", 0.2294]], "relaxed_in": "r²SCAN+rVV10", "starting_structure": "a calculated one from the Alexandria database"}, "values": {"refractive_index_at_long_wavelengths": 3.59, "electronic_permittivity": 13.1, "refractive_index_at_589_nm": 4.88, "refractive_index_at_589_nm_by_polarisation": {"across c": 5.55, "along c": 3.52}, "birefringence_at_long_wavelengths": 0.938, "birefringence_at_589_nm": 2.032, "abbe_number": null, "onset_of_direct_absorption_at_1_per_μm_eV": 1.49, "onset_above_band_gap_eV": 0.06, "onset_of_direct_absorption_at_10_per_μm_eV": 1.59, "direct_absorption_at_589_nm_per_μm": 27, "efficiency_of_an_ideal_solar_cell_0.5_μm_thick_by_direct_absorption_percent": 30.5}, "measured": ["Measured on MoTe2 (2H, P63/mmc): electronic permittivity 8.4 (along c, 77 K, derived from reflectance at 1.6 um, liquid-nitrogen temperature).", "Measured on MoTe2 (2H, P63/mmc): electronic permittivity 20.3 (in the basal plane, infrared reflectivity).", "Measured on MoTe2 (2H, P63/mmc): refractive index 3.3 (at 1550 nm, along c, spectroscopic ellipsometry).", "Measured on MoTe2 (2H, P63/mmc): refractive index 4.84 (at 1550 nm, in the basal plane, spectroscopic ellipsometry).", "Measured on MoTe2 (P63/mmc): size of the birefringence 1.54 (roughly, negative, for light of 1,550 nm, by spectroscopic ellipsometry, on exfoliated multilayer flakes)."], "ground_state": {"method": "r²SCAN+rVV10", "program": "dft", "energy_above_hull_meV_per_atom": 34, "magnetic_order": "none"}, "notes_on_the_results": {"notes": ["Every transition is moved up by 0.34 eV, which makes the least direct gap 1.49 eV, as in HSE06. The band gap in HSE06 is 1.44 eV, and without phonons nothing is absorbed between the two.", "The transition across r²SCAN+rVV10's least direct gap, at H, is allowed: its Kane energy 2|p|²/m is 1.47 eV, as a mean over polarisations (2.2 across c and 0.00 along c).", "Some polarisation reaches 1 per μm at 1.49 eV, and at 2.10 eV all of them do, a spread of 0.60 eV. By axis, it is first reached at 1.49 eV across c and 2.10 eV along c.", "Up to 8 eV, the mean ε₂, smoothed, has peaks of 16 at 2.2 eV, 14 at 3.8 eV, 15 at 4.6 eV and 14 at 5.3 eV.", "Light of 589 nm lies above the direct gap, so the index there is the real part of a complex one, which we haven't tested and which can change fast with the wavelength. The mean index doesn't rise from 656 nm to 486, where it is 4.32 and 3.71, so it has no Abbe number.", "The mean indices, the absorption, its onsets and the efficiency are from n and k averaged over the three principal polarisations, whose permittivities are the eigenvalues of the complex tensor. The electronic permittivity is the mean of those eigenvalues in the static limit, and so needn't be the mean index squared. At 589 nm the three polarisations have indices of 3.52, 5.55 and 5.55, and coefficients 4πk/λ of 1.3, 40 and 40 per μm. Where the polarisations differ much, a real film or powder can be far from their mean, depending on its grains' size and orientation.", "Sunlight (AM1.5G) offers 31.4 mA/cm² above the band gap of 1.44 eV, of which a film 500 nm thick on a mirror, with no reflection at its front, absorbs 29.1 by direct transitions. With only the radiative loss of a perfect absorber with that gap, a film's efficiency would be 30.5%.", "Spin–orbit coupling, which is left out, narrows the least direct gap by 0.23 eV, and may move the onsets by as much.", "The remaining notes are on the crystal's structure and ground state.", "The crystal lies 34 meV per atom above another structure of this formula, a measured one (COD 9009147) in space group P6_3/mmc."]}, "run_times": {"this_property": ["HSE06 single point with band energies (3 atoms, 256 k-points, bands at 3 k-points): 15 s on 16 vCPUs (AMD EPYC).", "r²SCAN+rVV10 single point with independent-particle optics, 2 runs (3 atoms, 256 k-points): 8 s (1 k-point for the optics, 11 empty bands) and 39 s (21 empty bands) on 4 vCPUs (AMD EPYC).", "Together these used 7.1 vCPU-minutes."]}}